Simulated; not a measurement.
{"formula": "Na2CaVCl6", "space_group": "R3", "property": "magnetic ground state among collinear orders", "method": {"name": "r²SCAN+U (U = 1 eV on V)", "program": "dft", "known_error": "On oxides and halides with a U in our tests, it told rightly whether a magnet has a net moment or is an antiferromagnet in 158 of 184, missed measured ordered moments by 0.3 μB on average, and gave an order to 10 of 11 that really have none. Its competing phases and elements may have used any of our builds. Put on one zero, their energies agreed within 0.13 meV per atom in nine of ten, but about one magnetic run in fifty ended in another state."}, "notes": ["The moments are spins alone, and a site's is that within a sphere whose radius is about 0.4 of its atom's shortest bond.", "In our tests on five chlorides and bromides, the gap in r²SCAN with a U was up to 1.5 eV too narrow."], "caution": "Some of these results are doubtful; see the notes after them.", "structure": {"cell": {"a": 6.808, "c": 18.112}, "sites": [["Na", "3a", 0, 0, 0], ["Na", "3a", 0, 0, 0.4959], ["Ca", "3a", 0, 0, 0.1997], ["V", "3a", 0, 0, 0.6957], ["Cl", "9b", 0.0038, 0.3764, 0.4379], ["Cl", "9b", 0.0515, 0.689, 0.2771]], "relaxed_in": "r²SCAN+U (U = 1 eV on V)", "starting_structure": "a calculated one from the Alexandria database"}, "values": {"magnetic_order": "ferromagnetic", "kind_of_order_is_decided_in_this_method": false, "net_moment_μB_per_formula_unit": 3.0, "magnetisation_T": 0.14, "site_moments_μB": {"V": 2.53}, "list_of_orders": [{"order": "parallel spins", "energy_meV_per_magnetic_atom": 0}, {"order": "spins opposed in 2/3 of the V–V pairs at 6.81 Å and 1/3 at 7.20 Å", "energy_meV_per_magnetic_atom": 0.0}, {"order": "spins opposed in 2/3 of the V–V pairs at 6.81 Å and 2/3 at 7.20 Å", "energy_meV_per_magnetic_atom": 0.0}, {"order": "spins opposed in none of the V–V pairs at 6.81 Å and all at 7.20 Å", "energy_meV_per_magnetic_atom": 0.1}]}, "ground_state": {"method": "r²SCAN+U", "program": "dft", "energy_above_hull_meV_per_atom": 27}, "notes_on_the_results": {"notes": ["By their coarse meshes of k-points, the list's energies can be several meV off.", "The lowest orders that were compared lie within 1 meV per magnetic atom of each other, so in this method the crystal would order only below about 10 K, if at all, unless other pairs of spins couple more strongly.", "The magnetic order is undecided, since the lowest states are too close to rank with confidence. One of them has opposed spins and no net moment, and the values are for another.", "This is the lowest state found from five collinear starts. The list's distances and energies, per V, are from rougher runs with fewer k-points, on the structure relaxed from parallel spins. With the full k-points, and relaxed only where that promised a gain, the best other state lies within 0.1 meV per V of it. The gap depends on the order: in r²SCAN+U and on the same k-points, another state, with opposed spins and no net moment, has a gap that is 0.09 eV wider. The list leaves out the state without moments, which lies at +3146."]}}